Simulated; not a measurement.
{"formula": "ZnCrO4", "space_group": "P2_1/c", "property": "orbital make-up of the electronic states", "method": {"name": "r²SCAN, with Löwdin's projections of the states", "program": "our DFT code", "known_error": "In our tests on 61 crystals, our DFT code and VASP agreed within 0.05 eV on a centre and 1 point on a share nine times in ten, but another choice of orbitals often changes a share by 10 to 60% of itself, and typically moves a centre by 0.1 eV, or by 0.3 for an early metal's d and 0.7 for a metal's p."}, "notes": ["Our DFT code projects the states on free atoms' orbitals, made orthogonal by Löwdin's method, and our own script averages over energy, so counts and shares are approximate.", "A shell's centre is the mean energy of the middle 80% of its filled states, over all its element's atoms, and its marks are the means around their 10% and 90% points. Its count includes its share of the bonds, so a formally empty shell has one too.", "What a shell has below the lowest energy that is counted, as in the 2s bands of N, O and F, is left out, so its count can be short.", "In our tests against measurement (in arXiv:1505.05245 and arXiv:2007.11150), r²SCAN put the d states of Zn and Cd 1.6 to 3.2 eV too high.", "Energies are from the valence-band top, and states are counted down to −12 eV, or −17 for Zn 3d. A shell may have gaps between its marks, so its centre is a mean and needn't be a level. Weight in a distant band can pull a mark far out, and the centre too.", "The shares of the highest filled and the lowest empty state are means over any states that are degenerate with them. Those within 0.3 eV can differ, since a flatter band nearby can outweigh that state.", "The rest of the states lies in shells that aren't named, such as most elements' outer s, or in no orbital, as between the atoms. Most metals' empty p shells aren't projected on, so their neighbours' counts and shares take in part of that weight.", "The remaining notes are on the crystal's structure and ground state.", "The gap in r²SCAN is typically 20 to 30% too narrow, by our tests."], "caution": "The crystal's structure or ground state is in some doubt; see the notes after the results.", "structure": {"cell": {"a": 5.138, "b": 8.171, "c": 8.073, "beta": 115.4}, "sites": [["Zn", "4e", 0.0924, 0.0385, 0.3368], ["Cr", "4e", 0.3485, 0.7001, 0.5825], ["O", "4e", 0.1378, 0.6326, 0.0316], ["O", "4e", 0.2272, 0.5806, 0.4043], ["O", "4e", 0.3325, 0.6056, 0.756], ["O", "4e", 0.3205, 0.2586, 0.8635]], "relaxed_in": "r²SCAN", "starting_structure": "a calculated one from the Alexandria database"}, "values": {"filled_shells": {"Zn 3d": {"electrons_per_atom": 9.9, "centre_eV": -4.3, "lower_mark_eV": -5.4, "upper_mark_eV": -2.1}, "Cr 3d": {"electrons_per_atom": 3.9, "centre_eV": -3.78, "lower_mark_eV": -5.4, "upper_mark_eV": -2.2}, "O 2p": {"electrons_per_atom": 4.8, "centre_eV": -2.44, "lower_mark_eV": -5.2, "upper_mark_eV": -0.4}}, "shares_within_0.3_eV_of_the_valence_band_top_percent": {"O 2p": 89, "Zn 3d": 9, "Cr 3d": 1, "the rest": 1}, "shares_within_0.3_eV_of_the_conduction_band_bottom_percent": {"Cr 3d": 55, "O 2p": 34, "the rest": 11}, "shares_of_the_highest_filled_state_percent": {"O 2p": 83, "Zn 3d": 14, "Cr 3d": 1, "the rest": 2}, "shares_of_the_lowest_empty_state_percent": {"Cr 3d": 55, "O 2p": 31, "the rest": 13}}, "ground_state": {"method": "r²SCAN", "program": "our DFT code", "energy_above_hull_meV_per_atom": 27, "magnetic_order": "none"}, "notes_on_the_results": {"notes": ["The remaining notes are on the crystal's structure and ground state.", "The crystal's relaxation moved far from the starting structure.", "The crystal lies 27 meV per atom above another structure of this formula, one from the Materials Project in space group Cmcm."]}, "run_times": {"this_property": ["Our DFT code, r²SCAN single point with density of states (24 atoms, 60 k-points, 616-point k-mesh for the density of states): 36 s on 16 vCPUs (AMD EPYC)."]}}